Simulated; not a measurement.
{"formula": "Cs3Rb2BaBr6", "space_group": "C2/m", "property": "orbital make-up of the electronic states", "method": {"name": "r²SCAN+rVV10, with Löwdin's projections of the states", "program": "our DFT code", "known_error": "In our tests on 61 crystals, our DFT code and VASP agreed within 0.05 eV on a centre and 1 point on a share nine times in ten, but another choice of orbitals often changes a share by 10 to 60% of itself, and typically moves a centre by 0.1 eV, or by 0.3 for an early metal's d and 0.7 for a metal's p."}, "notes": ["Our DFT code projects the states on free atoms' orbitals, made orthogonal by Löwdin's method, and our own script averages over energy, so counts and shares are approximate.", "A shell's centre is the mean energy of the middle 80% of its filled states, over all its element's atoms, and its marks are the means around their 10% and 90% points. Its count includes its share of the bonds, so a formally empty shell has one too.", "Energies are from the Fermi level, and states are counted down to −17 eV. A shell may have gaps between its marks, so its centre is a mean and needn't be a level. Weight in a distant band can pull a mark far out, and the centre too.", "Densities of states are of both spins, and are converged to about 5%, except beside narrow peaks and in dips. Those at the Fermi level are averaged over about 0.1 eV, so beside a steep edge they take in its tail.", "The empty d shells of Cs and Rb aren't projected on, though those of Ca, Sr and Ba are. So the other atoms' figures take in part of that weight, and can read up to about a fifth higher than they would beside one of those three.", "The empty d shell of Ba is projected on for the shares, and not for the counts.", "The d shell of Ba is wide enough to take in part of the neighbours' states, so its weight at the Fermi level can be too high.", "These states are calculated without spin–orbit coupling, which would split Ba 5p, Br 4p, Cs 5p and Rb 4p."], "caution": "Some of these results are doubtful; see the notes after them.", "structure": {"cell": {"a": 21.67, "b": 4.877, "c": 10.04, "beta": 104.34}, "sites": [["Cs", "2a", 0, 0, 0], ["Cs", "4i", 0.3306, 0, 0.667], ["Rb", "4i", 0.3331, 0, 0.1624], ["Ba", "2c", 0, 0, 0.5], ["Br", "4i", 0.1554, 0, 0.5899], ["Br", "4i", 0.1704, 0, 0.075], ["Br", "4i", 0.4976, 0, 0.2745]], "relaxed_in": "r²SCAN+rVV10", "starting_structure": "a calculated one from the Alexandria database"}, "values": {"filled_shells": {"Cs 5p": {"electrons_per_atom": 6.0, "centre_eV": -11.53, "lower_mark_eV": -11.7, "upper_mark_eV": -11.4}, "Rb 4p": {"electrons_per_atom": 6.0, "centre_eV": -13.9, "lower_mark_eV": -14.0, "upper_mark_eV": -13.9}, "Ba 5p": {"electrons_per_atom": 5.8, "centre_eV": -15.93, "lower_mark_eV": -16.0, "upper_mark_eV": -15.9}, "Br 4p": {"electrons_per_atom": 5.8, "centre_eV": -5.82, "lower_mark_eV": -6.3, "upper_mark_eV": -5.4}}, "states_at_the_fermi_level_per_eV_per_atom": 0.36, "mean_states_per_eV_per_atom_in_ranges_from_the_fermi_level": {"−1.5 to 0 eV": 0.056, "−0.3 to 0 eV": 0.24, "0 to 0.3 eV": 0.5, "0 to 1.5 eV": 0.78}, "shares_at_the_fermi_level_percent": {"Ba 5d": 45, "Br 4p": 3, "the rest": 52}, "states_at_the_fermi_level_per_eV_per_atom_of_its_element": {"Ba 5d": 1.93, "Br 4p": 0.021}}, "ground_state": {"method": "r²SCAN+rVV10", "program": "our DFT code", "energy_above_hull_meV_per_atom": 69, "magnetic_order": "none"}, "notes_on_the_results": {"notes": ["Within 1.5 eV of the Fermi level the density of states, per eV and atom and averaged over about 0.1 eV, is highest (1.25) at the upper end of that range. Unaveraged, it is under 0.002, as in a gap or a very light band, from about −5.29 to −0.59 eV.", "The rest of the states lies in shells that aren't named, such as most elements' outer s, or in no orbital, as between the atoms. At the Fermi level it is so large that the named shells are a poor description. Most metals' empty p shells aren't projected on, so their neighbours' counts and shares take in part of that weight.", "The remaining notes are on the crystal's structure and ground state.", "The ground state's Fermi level lies about 0.6 eV above a gap of about 4.7 eV, with 1 electron between them for every 12 atoms."]}, "run_times": {"this_property": ["Our DFT code, r²SCAN+rVV10 single point with density of states, 2 runs (12 atoms, 256 k-points, 1,372-point k-mesh for the density of states): 2.9 to 3.1 min each on 16 vCPUs (Intel Xeon).", "Of these, the runs added for the analysis of the shells (methods run: r²SCAN+rVV10) used 50 vCPU-minutes.", "Of these, the runs added for the analysis of the Fermi level (methods run: r²SCAN+rVV10) used 46 vCPU-minutes.", "A calculation may also rest on runs that weren't added for it."]}}